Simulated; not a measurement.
{"formula": "Ba2PtPuO6", "space_group": "C2/m", "property": "magnetic ground state among collinear orders", "method": {"name": "r²SCAN", "program": "dft", "known_error": "On compounds of Ce, Yb and the actinides in our tests, it told rightly whether a magnet has a net moment or is an antiferromagnet in 29 of 41, and gave moments to 30 of 43 that have no magnetic order."}, "notes": ["The moments are spins alone, and a site's is that within a sphere whose radius is about 0.4 of its atom's shortest bond.", "A label such as O1 counts that element's sites, in the structure's order.", "The values with spin–orbit coupling rest on a further run, with no atom moved and the spins started along c. All the others leave it out. A small change in an actinide's spin doesn't show that the coupling matters little.", "A partly filled 5f shell has several states in r²SCAN, and a calculation can end in one that is up to 0.1 eV per atom above the lowest, with another gap and another ranking of the magnetic orders.", "The moments on plutonium are the spins alone, without the orbital moment, which opposes the spin and is usually as large or larger. The real moments on plutonium, and their order, may be quite different, or they may vanish.", "r²SCAN puts the filled 5f levels of plutonium too high and the empty ones too low, so the real gap may be much wider than r²SCAN's, as it was by 1.5 to 2 eV in our tests of three dioxides.", "The ground state's two gaps alone don't show whether spin–orbit coupling has inverted the bands."], "caution": "Some of these results are doubtful; see the notes after them.", "structure": {"cell": {"a": 11.304, "b": 5.76, "c": 5.433, "beta": 113.06}, "sites": [["Ba", "4i", 0.2328, 0, 0.7138], ["Pt", "2a", 0, 0, 0], ["Pu", "2d", 0, 0.5, 0.5], ["O", "4i", 0.3233, 0, 0.2455], ["O", "8j", 0.0626, 0.2393, 0.2908]], "relaxed_in": "r²SCAN", "starting_structure": "a calculated one from the Alexandria database"}, "values": {"magnetic_order": "ferromagnetic", "kind_of_order_is_decided_in_this_method": false, "net_moment_μB_per_formula_unit": 2.0, "magnetisation_T": 0.14, "site_moments_μB": {"Pt": -0.11, "Pu": 2.13, "O1": -0.11, "O2": -0.07}, "with_spin_orbit": {"sizes_of_spin_moments_μB": {"Pu": 1.97}, "net_spin_moment_μB_per_formula_unit": 1.92}, "without_it_on_the_same_k_points": {"sizes_of_spin_moments_μB": {"Pu": 2.14}, "net_spin_moment_μB_per_formula_unit": 2.0}, "list_of_orders": [{"order": "spins opposed in none of the Pu–Pu pairs at 5.43 Å, none at 5.76 Å and half at 6.34 Å", "energy_meV_per_magnetic_atom": 0.0}, {"order": "parallel spins", "energy_meV_per_magnetic_atom": 0}, {"order": "spins opposed in none of the Pu–Pu pairs at 5.43 Å, none at 5.76 Å and all at 6.34 Å", "energy_meV_per_magnetic_atom": 0.5}, {"order": "spins opposed in all of the Pu–Pu pairs at 5.43 Å, all at 5.76 Å and half at 6.34 Å", "energy_meV_per_magnetic_atom": 0.5}]}, "ground_state": {"method": "r²SCAN", "program": "dft", "energy_above_hull_meV_per_atom": 24}, "notes_on_the_results": {"notes": ["By their coarse meshes of k-points, the list's energies can be several meV off.", "The crystal lies 24 meV per atom above another structure of this formula, one built by analogy with a form of Ba₂CePtO₆, in space group Fm-3m.", "The magnetic order is undecided, since the lowest states are too close to rank with confidence. One of them has opposed spins and no net moment, and the values are for another.", "This is the lowest state found from eight collinear starts. The list's distances and energies, per Pu, are from rougher runs with fewer k-points, on the structure relaxed from parallel spins. With the full k-points, and relaxed only where that promised a gain, the best other state lies 0.2 meV per Pu higher. In the rougher runs, an opposed order at +0.5 meV per Pu has a gap in r²SCAN that is 0.17 eV wider than parallel spins'. The list leaves out further states, from +8.5 up."]}}